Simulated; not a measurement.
{"formula": "TlFeCr2O8", "space_group": "C2/m", "property": "magnetic ground state among collinear orders", "method": {"name": "r²SCAN+U (U = 2.5 eV on Fe and 1 eV on Cr)", "program": "dft", "known_error": "On oxides and halides with a U in our tests, it told rightly whether a magnet has a net moment or is an antiferromagnet in 158 of 184, missed measured ordered moments by 0.3 μB on average, and gave an order to 10 of 11 that really have none. Its competing phases and elements may have used any of our builds. Put on one zero, their energies agreed within 0.13 meV per atom in nine of ten, but about one magnetic run in fifty ended in another state."}, "notes": ["The moments are spins alone, and a site's is that within a sphere whose radius is about 0.4 of its atom's shortest bond.", "A label such as O1 counts that element's sites, in the structure's order.", "The values with spin–orbit coupling rest on a further run, with no atom moved and the spins started along c. All the others leave it out.", "In our tests on oxides, the gap in r²SCAN with a U missed measured ones by 0.5 eV on average, and was about as often too wide as too narrow."], "caution": "Some of these results are doubtful; see the notes after them.", "structure": {"cell": {"a": 8.698, "b": 5.509, "c": 7.824, "beta": 95.3}, "sites": [["Tl", "2a", 0, 0, 0], ["Fe", "2c", 0, 0, 0.5], ["Cr", "4i", 0.3746, 0, 0.7041], ["O", "4i", 0.2263, 0, 0.5592], ["O", "4i", 0.321, 0, 0.8943], ["O", "8j", 0.02, 0.2517, 0.3198]], "relaxed_in": "r²SCAN+U (U = 2.5 eV on Fe and 1 eV on Cr)", "starting_structure": "a calculated one from the Materials Project"}, "values": {"magnetic_order": "antiferromagnetic", "kind_of_order_is_decided_in_this_method": true, "net_moment_μB_per_formula_unit": 0.0, "site_moments_μB": {"Fe": [3.98, -3.98], "O1": [0.03, -0.03], "O3": [0.06, -0.06]}, "with_spin_orbit": {"sizes_of_spin_moments_μB": {"Fe": 3.98}}, "without_it_on_the_same_k_points": {"sizes_of_spin_moments_μB": {"Fe": 3.98}}, "list_of_orders": [{"order": "the ground state's order (spins opposed in all of the Fe–Fe pairs at 5.15 Å and all at 7.82 Å)", "energy_meV_per_magnetic_atom": -6.2}, {"order": "spins opposed in all of the Fe–Fe pairs at 5.15 Å and none at 7.82 Å", "energy_meV_per_magnetic_atom": -6.2}, {"order": "spins opposed in half of the Fe–Fe pairs at 5.15 Å and all at 7.82 Å", "energy_meV_per_magnetic_atom": -3.6}, {"order": "spins opposed in half of the Fe–Fe pairs at 5.15 Å and none at 7.82 Å", "energy_meV_per_magnetic_atom": -3.5}, {"order": "parallel spins", "energy_meV_per_magnetic_atom": 0}]}, "ground_state": {"method": "r²SCAN+U", "program": "dft", "energy_above_hull_meV_per_atom": 0}, "notes_on_the_results": {"notes": ["By their coarse meshes of k-points, the list's energies can be several meV off.", "Learned potentials relaxed some other structures of this formula and put them higher, and DFT didn't calculate them, so one may still be lower.", "Spins are opposed in all of the Fe–Fe pairs at 5.15 Å and in none at 5.51 Å.", "This is the lowest state found from seven collinear starts. The list's distances and energies, per Fe, are from rougher runs with fewer k-points, on the structure relaxed from parallel spins. With the two compared states relaxed and with the full k-points, this state lies 6.3 meV per Fe below parallel spins. The list leaves out further states, from −0.1 up."]}}